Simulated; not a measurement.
{"formula": "CsTmZnTe3", "space_group": "Cmcm", "property": "the band gap in LAK, TASK, mTASK or HLE17, semilocal stand-ins for a hybrid", "method": {"name": "a meta-GGA made for gaps, starting from the crystal as relaxed in r²SCAN+rVV10", "program": "VASP 6.6.1", "settings": {"functional": "HLE17"}, "run_in": "HLE17", "in_general": "Each meta-GGA is self-consistent on the ground state's structure and magnetic order, without spin–orbit coupling. In our tests against measured gaps, mean errors for s–p semiconductors and wide-gap insulators were: TASK +0.1 and −0.5 eV, mTASK +0.4 and +0.5, LAK −0.2 and −2.4, HLE17 −0.3 and −1.7, and r²SCAN −0.6 and −2.5. All were low for oxides with empty d shells, and TASK averaged −0.7 in oxides and fluorides. VASP gives the levels, and our own scripts find the band edges. Any check in GPAW calls Libxc through a wrapper of our own for LAK and HLE17, and makes some of its PAW files afresh.", "caveats": ["HLE17's authors scaled its exchange and correlation empirically, partly to match semiconductors' measured band gaps, and this crystal may have been among those used.", "Our PAW files hold the 4f electrons of Tm in the core, as those of a trivalent ion, so its 4f moments and levels are left out unless a method treats that shell by name."]}, "structure": {"cell": {"a": 4.346, "b": 16.742, "c": 11.509}, "sites": [["Cs", "4c", 0, 0.2549, 0.25], ["Tm", "4a", 0, 0, 0], ["Zn", "4c", 0, 0.5401, 0.25], ["Te", "4c", 0, 0.9419, 0.25], ["Te", "8f", 0, 0.3784, 0.5547]], "relaxed_in": "r²SCAN+rVV10", "starting_structure": "a measured one from the Crystallography Open Database"}, "values": {"band_gap_in_HLE17_in_eV": 1.93, "excess_of_the_least_direct_gap_over_the_band_gap_in_HLE17_in_eV": 0}, "notes_on_the_results": {"notes": ["Band gap in HLE17, by VASP, on the structure that r²SCAN+rVV10 gave: 1.93 eV, direct, at Γ.", "Band gap in r²SCAN+rVV10 itself, by our DFT code in the ground state: 1.72 eV, direct, at Γ."]}, "run_times": {"this_calculation": ["VASP, HLE17 ground state and band-edge search (12 atoms, 24 k-points): 4.2 min on 16 vCPUs (AMD EPYC)."]}}